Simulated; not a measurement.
{"series": "Core levels after adsorption of tBuCOOH on Ru(0001)", "what_changes": "how the surface is ended", "about": "These values are gathered from the members' own records, and the series may have further members that aren't given here. A pair of members is compared in the methods that have both. The methods disagree on it if two put it in opposite orders, each by more than any stated margin, and it's otherwise too close to tell if one is within that margin. Signs are counted likewise. A percentage is null where the mean size is within the margin. Agreement between methods doesn't show that they're right.", "quantities": [{"quantity": "O 1s binding energy from the Fermi level, in eV", "methods_and_checks": ["Plane-wave PAW DFT in VASP 6.6.1, as the difference of total energies with and without a core hole, corrected on a surface for the hole's periodic images. Each functional takes the same structure, which r²SCAN+rVV10 in our DFT code relaxed, mostly from a learned potential's proposal. Each element's binding energies are tied to one measured line, so the functionals' agreement on their size shows little, and it's their changes between members that test them. The runs have a frozen core, and on our test molecules r²SCAN's 2p shifts of Al, Si, P and S were on average 6 to 7% larger than all-electron PySCF's, by up to 0.6 eV, and some metals' were off by as large a share or more. A small shift whose initial- and final-state parts nearly cancel can be off by a larger one. A member with unlike atoms of an element gives the sort that its note names. Unless the quantity names an element, that atom can be of another element from one member to the next, as the one that binds comes first. Outside metals each face has its own zero, its vacuum level, so a change of binding energy between faces includes that of their potentials, and spectra wouldn't show it as it stands. Members can differ in their site and coverage, and their own records have the known errors."], "members": [{"member": "bare Ru(0001)", "note": "1s of O in tBuCOOH, bonded to C, and to Ru of the surface; its sort is unchecked against measurements", "r²SCAN": 532.2, "RPBE": 532.09, "PBEsol": 532.19}, {"member": "Ru(0001), with a quarter layer of O in hcp hollows (2×2)", "note": "1s of O in tBuCOOH, bonded to C, and to Ru of the surface; its sort is unchecked against measurements", "r²SCAN": 532.06, "RPBE": 531.97, "PBEsol": 532.08}], "agreement": {"margin": 0.1, "all methods": {"on_each_member's_sign": {"agree": 2, "disagree": 0}, "on_each_pair's_order": {"agree": 1, "disagree": 0}}, "RPBE against r²SCAN": {"on_each_member's_sign": {"agree": 2, "disagree": 0}, "on_each_pair's_order": {"agree": 1, "disagree": 0}, "mean_difference": -0.1, "mean_absolute_difference_as_percent_of_the_mean_size": 0.0, "mean_absolute_difference_in_changes_between_members_as_percent_of_their_mean_size": 14.3}, "PBEsol against r²SCAN": {"on_each_member's_sign": {"agree": 2, "disagree": 0}, "on_each_pair's_order": {"agree": 1, "disagree": 0}, "mean_difference": 0.005, "mean_absolute_difference_as_percent_of_the_mean_size": 0.0, "mean_absolute_difference_in_changes_between_members_as_percent_of_their_mean_size": 21.4}}}, {"quantity": "shift from free tBuCOOH's O bonded to C, in eV", "methods_and_checks": ["Plane-wave PAW DFT in VASP 6.6.1, as the difference of total energies with and without a core hole, corrected on a surface for the hole's periodic images. Each functional takes the same structure, which r²SCAN+rVV10 in our DFT code relaxed, mostly from a learned potential's proposal. Each element's binding energies are tied to one measured line, so the functionals' agreement on their size shows little, and it's their changes between members that test them. The runs have a frozen core, and on our test molecules r²SCAN's 2p shifts of Al, Si, P and S were on average 6 to 7% larger than all-electron PySCF's, by up to 0.6 eV, and some metals' were off by as large a share or more. A small shift whose initial- and final-state parts nearly cancel can be off by a larger one. A member with unlike atoms of an element gives the sort that its note names. Unless the quantity names an element, that atom can be of another element from one member to the next, as the one that binds comes first. Outside metals each face has its own zero, its vacuum level, so a change of binding energy between faces includes that of their potentials, and spectra wouldn't show it as it stands. Members can differ in their site and coverage, and their own records have the known errors."], "members": [{"member": "bare Ru(0001)", "note": "1s of O in tBuCOOH, bonded to C, and to Ru of the surface; counted from free tBuCOOH's O bonded to C; its sort is unchecked against measurements", "r²SCAN": -0.59, "RPBE": -0.77, "PBEsol": -0.55}, {"member": "Ru(0001), with a quarter layer of O in hcp hollows (2×2)", "note": "1s of O in tBuCOOH, bonded to C, and to Ru of the surface; counted from free tBuCOOH's O bonded to C; its sort is unchecked against measurements", "r²SCAN": -0.57, "RPBE": -0.74, "PBEsol": -0.53}], "agreement": {"margin": 0.1, "all methods": {"on_each_member's_sign": {"agree": 2, "disagree": 0}, "on_each_pair's_order": {"agree": 0, "disagree": 0, "too_close_to_tell": 1}}, "RPBE against r²SCAN": {"on_each_member's_sign": {"agree": 2, "disagree": 0}, "on_each_pair's_order": {"agree": 0, "disagree": 0, "too_close_to_tell": 1}, "mean_difference": -0.175, "mean_absolute_difference_as_percent_of_the_mean_size": 30.2, "mean_absolute_difference_in_changes_between_members_as_percent_of_their_mean_size": null}, "PBEsol against r²SCAN": {"on_each_member's_sign": {"agree": 2, "disagree": 0}, "on_each_pair's_order": {"agree": 0, "disagree": 0, "too_close_to_tell": 1}, "mean_difference": 0.04, "mean_absolute_difference_as_percent_of_the_mean_size": 6.9, "mean_absolute_difference_in_changes_between_members_as_percent_of_their_mean_size": null}}}, {"quantity": "C 1s binding energy from the Fermi level, in eV", "methods_and_checks": ["Plane-wave PAW DFT in VASP 6.6.1, as the difference of total energies with and without a core hole, corrected on a surface for the hole's periodic images. Each functional takes the same structure, which r²SCAN+rVV10 in our DFT code relaxed, mostly from a learned potential's proposal. Each element's binding energies are tied to one measured line, so the functionals' agreement on their size shows little, and it's their changes between members that test them. The runs have a frozen core, and on our test molecules r²SCAN's 2p shifts of Al, Si, P and S were on average 6 to 7% larger than all-electron PySCF's, by up to 0.6 eV, and some metals' were off by as large a share or more. A small shift whose initial- and final-state parts nearly cancel can be off by a larger one. A member with unlike atoms of an element gives the sort that its note names. Unless the quantity names an element, that atom can be of another element from one member to the next, as the one that binds comes first. Outside metals each face has its own zero, its vacuum level, so a change of binding energy between faces includes that of their potentials, and spectra wouldn't show it as it stands. Members can differ in their site and coverage, and their own records have the known errors."], "members": [{"member": "bare Ru(0001)", "note": "1s of C in tBuCOOH, bonded to 2 O and C; its sort is unchecked against measurements", "r²SCAN": 287.39, "RPBE": 287.18, "PBEsol": 287.29}, {"member": "Ru(0001), with a quarter layer of O in hcp hollows (2×2)", "note": "1s of C in tBuCOOH, bonded to 2 O and C; its sort is unchecked against measurements", "r²SCAN": 287.45, "RPBE": 287.24, "PBEsol": 287.35}], "agreement": {"margin": 0.1, "all methods": {"on_each_member's_sign": {"agree": 2, "disagree": 0}, "on_each_pair's_order": {"agree": 0, "disagree": 0, "too_close_to_tell": 1}}, "RPBE against r²SCAN": {"on_each_member's_sign": {"agree": 2, "disagree": 0}, "on_each_pair's_order": {"agree": 0, "disagree": 0, "too_close_to_tell": 1}, "mean_difference": -0.21, "mean_absolute_difference_as_percent_of_the_mean_size": 0.1, "mean_absolute_difference_in_changes_between_members_as_percent_of_their_mean_size": null}, "PBEsol against r²SCAN": {"on_each_member's_sign": {"agree": 2, "disagree": 0}, "on_each_pair's_order": {"agree": 0, "disagree": 0, "too_close_to_tell": 1}, "mean_difference": -0.1, "mean_absolute_difference_as_percent_of_the_mean_size": 0.0, "mean_absolute_difference_in_changes_between_members_as_percent_of_their_mean_size": null}}}, {"quantity": "shift from free tBuCOOH's C bonded to 2 O and C, in eV", "methods_and_checks": ["Plane-wave PAW DFT in VASP 6.6.1, as the difference of total energies with and without a core hole, corrected on a surface for the hole's periodic images. Each functional takes the same structure, which r²SCAN+rVV10 in our DFT code relaxed, mostly from a learned potential's proposal. Each element's binding energies are tied to one measured line, so the functionals' agreement on their size shows little, and it's their changes between members that test them. The runs have a frozen core, and on our test molecules r²SCAN's 2p shifts of Al, Si, P and S were on average 6 to 7% larger than all-electron PySCF's, by up to 0.6 eV, and some metals' were off by as large a share or more. A small shift whose initial- and final-state parts nearly cancel can be off by a larger one. A member with unlike atoms of an element gives the sort that its note names. Unless the quantity names an element, that atom can be of another element from one member to the next, as the one that binds comes first. Outside metals each face has its own zero, its vacuum level, so a change of binding energy between faces includes that of their potentials, and spectra wouldn't show it as it stands. Members can differ in their site and coverage, and their own records have the known errors."], "members": [{"member": "bare Ru(0001)", "note": "1s of C in tBuCOOH, bonded to 2 O and C; counted from free tBuCOOH's C bonded to 2 O and C; its sort is unchecked against measurements", "r²SCAN": -2.14, "RPBE": -2.26, "PBEsol": -2.04}, {"member": "Ru(0001), with a quarter layer of O in hcp hollows (2×2)", "note": "1s of C in tBuCOOH, bonded to 2 O and C; counted from free tBuCOOH's C bonded to 2 O and C; its sort is unchecked against measurements", "r²SCAN": -1.93, "RPBE": -2.04, "PBEsol": -1.85}], "agreement": {"margin": 0.1, "all methods": {"on_each_member's_sign": {"agree": 2, "disagree": 0}, "on_each_pair's_order": {"agree": 1, "disagree": 0}}, "RPBE against r²SCAN": {"on_each_member's_sign": {"agree": 2, "disagree": 0}, "on_each_pair's_order": {"agree": 1, "disagree": 0}, "mean_difference": -0.115, "mean_absolute_difference_as_percent_of_the_mean_size": 5.7, "mean_absolute_difference_in_changes_between_members_as_percent_of_their_mean_size": 4.8}, "PBEsol against r²SCAN": {"on_each_member's_sign": {"agree": 2, "disagree": 0}, "on_each_pair's_order": {"agree": 1, "disagree": 0}, "mean_difference": 0.09, "mean_absolute_difference_as_percent_of_the_mean_size": 4.4, "mean_absolute_difference_in_changes_between_members_as_percent_of_their_mean_size": 9.5}}}, {"quantity": "shift from free tBuCOOH's O bonded to H and C, in eV", "methods_and_checks": ["Plane-wave PAW DFT in VASP 6.6.1, as the difference of total energies with and without a core hole, corrected on a surface for the hole's periodic images. Each functional takes the same structure, which r²SCAN+rVV10 in our DFT code relaxed, mostly from a learned potential's proposal. Each element's binding energies are tied to one measured line, so the functionals' agreement on their size shows little, and it's their changes between members that test them. The runs have a frozen core, and on our test molecules r²SCAN's 2p shifts of Al, Si, P and S were on average 6 to 7% larger than all-electron PySCF's, by up to 0.6 eV, and some metals' were off by as large a share or more. A small shift whose initial- and final-state parts nearly cancel can be off by a larger one. A member with unlike atoms of an element gives the sort that its note names. Unless the quantity names an element, that atom can be of another element from one member to the next, as the one that binds comes first. Outside metals each face has its own zero, its vacuum level, so a change of binding energy between faces includes that of their potentials, and spectra wouldn't show it as it stands. Members can differ in their site and coverage, and their own records have the known errors."], "members": [{"member": "bare Ru(0001)", "note": "1s of O in tBuCOOH, bonded to H and C; counted from free tBuCOOH's O bonded to H and C; its sort is unchecked against measurements", "r²SCAN": -1.6, "RPBE": -1.74, "PBEsol": -1.59}, {"member": "Ru(0001), with a quarter layer of O in hcp hollows (2×2)", "note": "1s of O in tBuCOOH, bonded to H and C; counted from free tBuCOOH's O bonded to H and C; its sort is unchecked against measurements", "r²SCAN": -1.37, "RPBE": -1.5, "PBEsol": -1.37}], "agreement": {"margin": 0.1, "all methods": {"on_each_member's_sign": {"agree": 2, "disagree": 0}, "on_each_pair's_order": {"agree": 1, "disagree": 0}}, "RPBE against r²SCAN": {"on_each_member's_sign": {"agree": 2, "disagree": 0}, "on_each_pair's_order": {"agree": 1, "disagree": 0}, "mean_difference": -0.135, "mean_absolute_difference_as_percent_of_the_mean_size": 9.1, "mean_absolute_difference_in_changes_between_members_as_percent_of_their_mean_size": 4.3}, "PBEsol against r²SCAN": {"on_each_member's_sign": {"agree": 2, "disagree": 0}, "on_each_pair's_order": {"agree": 1, "disagree": 0}, "mean_difference": 0.005, "mean_absolute_difference_as_percent_of_the_mean_size": 0.3, "mean_absolute_difference_in_changes_between_members_as_percent_of_their_mean_size": 4.3}}}, {"quantity": "shift from free tBuCOOH's C bonded to 3 H and C, in eV", "methods_and_checks": ["Plane-wave PAW DFT in VASP 6.6.1, as the difference of total energies with and without a core hole, corrected on a surface for the hole's periodic images. Each functional takes the same structure, which r²SCAN+rVV10 in our DFT code relaxed, mostly from a learned potential's proposal. Each element's binding energies are tied to one measured line, so the functionals' agreement on their size shows little, and it's their changes between members that test them. The runs have a frozen core, and on our test molecules r²SCAN's 2p shifts of Al, Si, P and S were on average 6 to 7% larger than all-electron PySCF's, by up to 0.6 eV, and some metals' were off by as large a share or more. A small shift whose initial- and final-state parts nearly cancel can be off by a larger one. A member with unlike atoms of an element gives the sort that its note names. Unless the quantity names an element, that atom can be of another element from one member to the next, as the one that binds comes first. Outside metals each face has its own zero, its vacuum level, so a change of binding energy between faces includes that of their potentials, and spectra wouldn't show it as it stands. Members can differ in their site and coverage, and their own records have the known errors."], "members": [{"member": "bare Ru(0001)", "note": "1s of C in tBuCOOH, bonded to 3 H and C; counted from free tBuCOOH's C bonded to 3 H and C; its own record has a doubt; its sort is unchecked against measurements. With a hole in every cell the work function is under 2 eV, so the species probably draws too many electrons. Of its like atoms that share a line, only the one with the hole gives the shift. They differ in the gas, so a step to another member can include a change of atom.", "r²SCAN": 0.02, "RPBE": -0.14, "PBEsol": -0.03}, {"member": "Ru(0001), with a quarter layer of O in hcp hollows (2×2)", "note": "1s of C in tBuCOOH, bonded to 3 H and C; counted from free tBuCOOH's C bonded to 3 H and C (the mean of 3 such atoms, at 290.60 eV in r²SCAN, which lie from 290.44 to 290.69); its own record has a doubt; its sort is unchecked against measurements. With a hole in every cell the work function is under 2 eV, so the species probably draws too many electrons.", "r²SCAN": 0.09, "RPBE": -0.03, "PBEsol": 0.06}], "agreement": {"margin": 0.1, "all methods": {"on_each_member's_sign": {"agree": 0, "disagree": 0, "too_close_to_tell": 2}, "on_each_pair's_order": {"agree": 0, "disagree": 0, "too_close_to_tell": 1}}, "RPBE against r²SCAN": {"on_each_member's_sign": {"agree": 0, "disagree": 0, "too_close_to_tell": 2}, "on_each_pair's_order": {"agree": 0, "disagree": 0, "too_close_to_tell": 1}, "mean_difference": -0.14, "mean_absolute_difference_as_percent_of_the_mean_size": null, "mean_absolute_difference_in_changes_between_members_as_percent_of_their_mean_size": null}, "PBEsol against r²SCAN": {"on_each_member's_sign": {"agree": 0, "disagree": 0, "too_close_to_tell": 2}, "on_each_pair's_order": {"agree": 0, "disagree": 0, "too_close_to_tell": 1}, "mean_difference": -0.04, "mean_absolute_difference_as_percent_of_the_mean_size": null, "mean_absolute_difference_in_changes_between_members_as_percent_of_their_mean_size": null}}}, {"quantity": "shift from free tBuCOOH's C bonded to 4 C, in eV", "methods_and_checks": ["Plane-wave PAW DFT in VASP 6.6.1, as the difference of total energies with and without a core hole, corrected on a surface for the hole's periodic images. Each functional takes the same structure, which r²SCAN+rVV10 in our DFT code relaxed, mostly from a learned potential's proposal. Each element's binding energies are tied to one measured line, so the functionals' agreement on their size shows little, and it's their changes between members that test them. The runs have a frozen core, and on our test molecules r²SCAN's 2p shifts of Al, Si, P and S were on average 6 to 7% larger than all-electron PySCF's, by up to 0.6 eV, and some metals' were off by as large a share or more. A small shift whose initial- and final-state parts nearly cancel can be off by a larger one. A member with unlike atoms of an element gives the sort that its note names. Unless the quantity names an element, that atom can be of another element from one member to the next, as the one that binds comes first. Outside metals each face has its own zero, its vacuum level, so a change of binding energy between faces includes that of their potentials, and spectra wouldn't show it as it stands. Members can differ in their site and coverage, and their own records have the known errors."], "members": [{"member": "bare Ru(0001)", "note": "1s of C in tBuCOOH, bonded to 4 C; counted from free tBuCOOH's C bonded to 4 C; its own record has a doubt; its sort is unchecked against measurements. With a hole in every cell the work function is under 2 eV, so the species probably draws too many electrons.", "r²SCAN": -0.4, "RPBE": -0.49, "PBEsol": -0.42}, {"member": "Ru(0001), with a quarter layer of O in hcp hollows (2×2)", "note": "1s of C in tBuCOOH, bonded to 4 C; counted from free tBuCOOH's C bonded to 4 C; its own record has a doubt; its sort is unchecked against measurements. With a hole in every cell the work function is under 2 eV, so the species probably draws too many electrons.", "r²SCAN": -0.48, "RPBE": -0.54, "PBEsol": -0.48}], "agreement": {"margin": 0.1, "all methods": {"on_each_member's_sign": {"agree": 2, "disagree": 0}, "on_each_pair's_order": {"agree": 0, "disagree": 0, "too_close_to_tell": 1}}, "RPBE against r²SCAN": {"on_each_member's_sign": {"agree": 2, "disagree": 0}, "on_each_pair's_order": {"agree": 0, "disagree": 0, "too_close_to_tell": 1}, "mean_difference": -0.075, "mean_absolute_difference_as_percent_of_the_mean_size": 17.0, "mean_absolute_difference_in_changes_between_members_as_percent_of_their_mean_size": null}, "PBEsol against r²SCAN": {"on_each_member's_sign": {"agree": 2, "disagree": 0}, "on_each_pair's_order": {"agree": 0, "disagree": 0, "too_close_to_tell": 1}, "mean_difference": -0.01, "mean_absolute_difference_as_percent_of_the_mean_size": 2.3, "mean_absolute_difference_in_changes_between_members_as_percent_of_their_mean_size": null}}}, {"quantity": "shift from the substrate's own line, of a surface atom that the species has changed, in eV", "methods_and_checks": ["Plane-wave PAW DFT in VASP 6.6.1, as the difference of total energies with and without a core hole, corrected on a surface for the hole's periodic images. Each functional takes the same structure, which r²SCAN+rVV10 in our DFT code relaxed, mostly from a learned potential's proposal. Each element's binding energies are tied to one measured line, so the functionals' agreement on their size shows little, and it's their changes between members that test them. The runs have a frozen core, and on our test molecules r²SCAN's 2p shifts of Al, Si, P and S were on average 6 to 7% larger than all-electron PySCF's, by up to 0.6 eV, and some metals' were off by as large a share or more. A small shift whose initial- and final-state parts nearly cancel can be off by a larger one. A member with unlike atoms of an element gives the sort that its note names. Unless the quantity names an element, that atom can be of another element from one member to the next, as the one that binds comes first. Outside metals each face has its own zero, its vacuum level, so a change of binding energy between faces includes that of their potentials, and spectra wouldn't show it as it stands. Members can differ in their site and coverage, and their own records have the known errors."], "members": [{"member": "bare Ru(0001)", "note": "3d5/2 of surface Ru bonded to 9 Ru, and to O of the species; its sort is unchecked against measurements", "r²SCAN": -0.12, "RPBE": -0.13, "PBEsol": -0.09}, {"member": "Ru(0001), with a quarter layer of O in hcp hollows (2×2)", "note": "3d5/2 of surface Ru bonded to 9 Ru, and to O of the species; its sort is unchecked against measurements", "r²SCAN": -0.24, "RPBE": -0.22, "PBEsol": -0.19}], "agreement": {"margin": 0.1, "all methods": {"on_each_member's_sign": {"agree": 1, "disagree": 0, "too_close_to_tell": 1}, "on_each_pair's_order": {"agree": 0, "disagree": 0, "too_close_to_tell": 1}}, "RPBE against r²SCAN": {"on_each_member's_sign": {"agree": 2, "disagree": 0}, "on_each_pair's_order": {"agree": 0, "disagree": 0, "too_close_to_tell": 1}, "mean_difference": 0.005, "mean_absolute_difference_as_percent_of_the_mean_size": 8.3, "mean_absolute_difference_in_changes_between_members_as_percent_of_their_mean_size": 25.0}, "PBEsol against r²SCAN": {"on_each_member's_sign": {"agree": 1, "disagree": 0, "too_close_to_tell": 1}, "on_each_pair's_order": {"agree": 0, "disagree": 0, "too_close_to_tell": 1}, "mean_difference": 0.04, "mean_absolute_difference_as_percent_of_the_mean_size": 22.2, "mean_absolute_difference_in_changes_between_members_as_percent_of_their_mean_size": 16.7}}}]}